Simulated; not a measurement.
{"formula": "YScCu10", "space_group": "Pmmm", "property": "electric field gradients and quadrupole couplings", "method": {"name": "r²SCAN", "program": "dft", "known_error": "In our tests on 74 crystals, 83 quadrupole couplings of various elements lay typically 10% from the measured ones, and within 25% four times in five, though small ones can be far off."}, "notes": ["The gradients are for atoms at rest. Vzz is the tensor's principal value of largest size. A coupling is the size of eQVzz/h, for the isotope's tabulated quadrupole moment Q (Stone, IAEA, INDC(NDS)-0833, 2021). A site's number counts its element's sites in the structure's order."], "caution": "Some of these results are doubtful; see the notes after them.", "values": {"sites": {"Y": {"Vzz_1e21_V_per_m2": 6.57, "asymmetry": 0.03}, "Sc": {"Vzz_1e21_V_per_m2": 3.87, "asymmetry": 0.08, "isotope": "45Sc", "quadrupole_coupling_size_MHz": 20.6, "highest_NQR_line_MHz": 4.41}, "Cu1": {"Vzz_1e21_V_per_m2": 4.42, "asymmetry": 0.54, "Vzz_axis": "along b", "isotope": "63Cu", "quadrupole_coupling_size_MHz": 23.5, "highest_NQR_line_MHz": 12.3}, "Cu2": {"Vzz_1e21_V_per_m2": 5.24, "asymmetry": 0.59, "Vzz_axis": "along b", "isotope": "63Cu", "quadrupole_coupling_size_MHz": 27.9, "highest_NQR_line_MHz": 14.7}, "Cu3": {"Vzz_1e21_V_per_m2": -3.33, "asymmetry": 0.07, "Vzz_axis": "along a", "isotope": "63Cu", "quadrupole_coupling_size_MHz": 17.7, "highest_NQR_line_MHz": 8.87}, "Cu4": {"Vzz_1e21_V_per_m2": -3.55, "asymmetry": 0.07, "Vzz_axis": "along a", "isotope": "63Cu", "quadrupole_coupling_size_MHz": 18.9, "highest_NQR_line_MHz": 9.46}, "Cu5": {"Vzz_1e21_V_per_m2": 4.84, "asymmetry": 0.55, "Vzz_axis": "at 60° to its shortest bond (to Cu)", "isotope": "63Cu", "quadrupole_coupling_size_MHz": 25.7, "highest_NQR_line_MHz": 13.5}}}, "structure": {"cell": {"a": 4.045, "b": 4.914, "c": 8.514}, "sites": [["Y", "1a", 0, 0, 0], ["Sc", "1g", 0, 0.5, 0.5], ["Cu", "1d", 0.5, 0, 0.5], ["Cu", "1f", 0.5, 0.5, 0], ["Cu", "2q", 0, 0, 0.3398], ["Cu", "2r", 0, 0.5, 0.1748], ["Cu", "4v", 0.5, 0.2516, 0.254]], "relaxed_in": "r²SCAN", "starting_structure": "a calculated one from the Alexandria database"}, "ground_state": {"method": "r²SCAN", "program": "dft", "energy_above_hull_meV_per_atom": 16, "magnetic_order": "none"}, "notes_on_the_results": {"notes": ["By Löwdin's projections, Cu1's d orbitals hold 9.77 electrons, and dxy + dx²−y² − (dxz + dyz)/2 − dz² is −0.01, with z along the axis of Vzz; Cu2's d orbitals hold 9.77 electrons, and dxy + dx²−y² − (dxz + dyz)/2 − dz² is 0.00, with z along the axis of Vzz; Cu5's d orbitals hold 9.77 electrons, and dxy + dx²−y² − (dxz + dyz)/2 − dz² is −0.01, with z along the axis of Vzz. These counts move charge from anions to cations, so they compare only between sites with like neighbours, and to about 0.03 electron. A positive imbalance makes Vzz more positive, but uneven p orbitals, which aren't counted, often outweigh it.", "At Y and Sc, a coarser mesh of k-points may change the gradient by up to a quarter, or by 0.04 × 10²¹ V/m² where it is small."]}, "run_times": {"this_property": ["r²SCAN single point with electric field gradients (12 atoms, 1,144 k-points): 24 s on 16 vCPUs (AMD EPYC).", "r²SCAN single point with electric field gradients (12 atoms, 504 k-points): 49 s on 4 vCPUs (AMD EPYC).", "r²SCAN single point (12 atoms, 504 k-points): 68 s on 4 vCPUs (AMD EPYC).", "Together these used 14 vCPU-minutes."]}}